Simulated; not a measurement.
{"formula": "Ta", "space_group": "Im-3m", "property": "sound speeds, the Debye temperature, and rough estimates of the thermal conductivity", "method": {"name": "Christoffel's equation for sound, starting from the crystal as relaxed in PBE", "program": "dft", "run_in": "PBE", "by_quantity": ["Debye temperature, longitudinal speed of sound, transverse speed of sound: PBE, from the elastic constants"], "in_general": "The elastic constants, from strained cells in the ground state's own method, give the speeds and the Debye temperature. Cahill's model gives the conductivity of a glass, and Slack's formula a rough one for the crystal, with no scattering calculated and the anharmonicity guessed from Poisson's ratio. In our test on 51 measured crystals, with r²SCAN's elastic constants, Slack's was typically off by a factor of 2.6, either way. The ground state's own program gives the stresses. Our own scripts fit the elastic constants to them, and apply the published formulas."}, "values": {"longitudinal_sound_speed_of_a_polycrystal_in_km/s": 4.15, "shear_sound_speed_of_a_polycrystal_in_km/s": 1.99, "Debye_mean_of_the_sound_speeds_in_km/s": 2.23, "highest_sound_speed_in_any_direction_in_km/s": 4.25, "lowest_sound_speed_in_any_direction_in_km/s": 1.77, "acoustic_impedance_of_a_polycrystal_in_MRayl": 68.2, "Debye_temperature_from_the_elastic_constants_in_K": 252, "least_lattice_thermal_conductivity_at_300_K_by_Cahill's_model_in_W/(m_K)": 0.61, "lattice_thermal_conductivity_at_300_K_by_Slack's_formula_in_W/(m_K)": null}, "structure": {"cell": {"a": 3.319}, "sites": [["Ta", "2a", 0, 0, 0]], "relaxed_in": "PBE", "starting_structure": "a measured one from the Crystallography Open Database"}, "notes_on_the_results": {"notes": ["Sound, from the elastic constants by the DFT code's PBE: in a polycrystal 4.15 km/s lengthwise and 1.99 in shear, from a bulk modulus of 196 GPa, a shear modulus of 64.9 GPa and a density of 16.43 g/cm³. Its acoustic impedance is 68.2 MRayl.", "The three waves' speeds in km/s are 4.02, 2.14 and 2.14 along a. Over all directions they range from 1.77 to 4.25.", "Debye temperature: 252 K, from a mean speed of 2.23 km/s, which is over the single crystal's directions and weights the slowest waves most.", "Cahill's model gives 0.61 W/(m K) at 300 K for the conductivity that its lattice would have as a glass, which is roughly the least that it could have.", "In PBE it is a metal, whose electrons carry and scatter heat, so Slack's estimate is left out."]}, "run_times": {"this_calculation": ["PBE relaxation in a fixed cell for the elastic constants, 2 runs (1 atom, 28×28×28 k-mesh, 1 step): 5 to 6 s each on 4 vCPUs (AMD EPYC)."]}}